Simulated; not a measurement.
{"material": "PbZr₀.₂₅Sn₀.₇₅O₃/PbSnO₃ on PbZr₀.₂₅Sn₀.₇₅O₃(001)", "family": "junctions of perovskite oxides", "design": {"substrate": "PbZr0.25Sn0.75O3", "face": "001", "first": "PbZr0.25Sn0.75O3", "second": "PbSnO3"}, "junction": "PbZr₀.₂₅Sn₀.₇₅O₃/PbSnO₃ on PbZr₀.₂₅Sn₀.₇₅O₃(001)", "structure": "perovskite", "substrate": "PbZr₀.₂₅Sn₀.₇₅O₃", "face": "(001)", "method": {"program": "dft", "version": "0.2.0 for most permittivities and relaxations of superlattices", "settings": "PAW at 520 eV. Each layer is relaxed in r²SCAN as a strained bulk crystal. Its band edges are those of a dielectric-dependent hybrid, which is PBE0 with its share of exact exchange set once to the inverse of the layer's electronic permittivity in r²SCAN. r²SCAN adds the shifts from a finer k-mesh and from spin–orbit coupling. The potentials at the atoms of an r²SCAN superlattice line up the two layers, whose middles are held while the interfaces relax, and the barriers are the mean of its two interfaces'."}, "check_against_measurements": {"summary": "The barrier for holes was compared with five measured junctions (Schafranek et al., 2011; Treske et al., 2015; Baniecki et al., 2017; Kim et al., 2019; Hoffmann et al., 2026), which are too few for a verdict. Two of the five are photoemission values that their authors think 0.3 and 0.4 eV too small, and two more junctions were left out since laboratories disagree. Its mean error was 0.58 eV in a value, more than the measured values' mean size of 0.34 eV, and 0.43 eV in a change between two junctions, which beats predicting no change (0.73 eV) only through one of the five. Two barriers calculated as 1.1 eV were measured as 0.16 and 0.30 eV, and one calculated as −0.54 eV as 0.15 eV. HSE06, which hadn't been chosen beforehand, did better on the same five, with 0.37 eV in a value and 0.16 eV in a change. The barrier for electrons did worse than predicting no change, with a mean error of 1.2 eV on six junctions, whose values were derived from valence offsets and gaps, or from tunnelling fits that their authors call underestimates (Kim et al., 2017 and 2019; Cho et al., 2021). Alloys and the gaps are unchecked.", "properties": {"barrier for holes": {"bar": "missed, with too few cases, an error in a change of 0.43 eV, against a bar of 0.35 and 0.73 for predicting no change, and an error in a value of 0.58 eV, against a bar of 0.17", "least_change_taken_as_resolved": "0.75 eV"}}, "failed": {"barrier for electrons": "an error in a change of 0.83 eV, against a bar of 0.13 and 0.27 for predicting no change"}}, "warnings": "An alloy is one small ordered cell, the interfaces are undoped, and the atoms don't vibrate. Whether a layer could be grown, or would relax its strain, separate or take another structure, is untested. Each bulk layer keeps a centre of inversion, so a ferroelectric is calculated unpolarised. The superlattice's free planes can polarise. In five junctions with a titanate, barring their moves in the plane changed the r²SCAN line-up by up to 0.05 eV. Relaxed in the DFT code's r²SCAN, eleven alloys' lattice constants lay from 0.1% below to 0.8% above the interpolated ones, so an alloy's strains can be out by that much. Two B cations in equal amounts are in rock-salt order, whose gap may be far from a random alloy's. The layers share an AO plane at one interface and a BO₂ plane at the other, and the barriers are the mean of the two. Those planes leave no charge even where the cations' valences differ, so any electron gas is left out.", "definitions": "The barrier for electrons is the second layer's conduction edge less the first's, and that for holes is the first's valence edge less the second's. Of the four methods, the last is the result, and the only one that the check against measurements speaks of. The substrate only sets the lattice in the plane. Strain is positive under tension, against a lattice that in an alloy is interpolated linearly between calculated ones.", "barriers_from_the_first_layer_into_the_second_eV": {"r²SCAN": {"electrons": -0.953, "holes": 0.006}, "HSE06": {"electrons": -0.989, "holes": 0.036}, "dielectric-dependent hybrid": {"electrons": -0.995, "holes": 0.026}, "that hybrid with spin–orbit coupling": {"electrons": -0.779, "holes": 0.026}}, "calculated_alignment": "between straddling and staggered, as one barrier is under 0.1 eV", "layers": [{"material": "PbZr₀.₂₅Sn₀.₇₅O₃", "is_an_ordered_model_of_an_alloy": true, "strains_along_the_cell_vectors_in_the_plane_percent": [0.0, 0.0], "principal_strains_in_the_plane_percent": [0.0, 0.0], "strain_along_the_growth_percent": -0.15, "mean_bonds_A": {"Zr–O": 2.092, "Sn–O": 2.068}, "mean_B_O_B_angles_degrees": {"in the plane": 160.4, "across the plane": 159.6}, "electronic_permittivity_r2scan": 5.63, "share_of_exact_exchange": 0.178, "orbitals_of_the_edges_r2scan": {"valence": {"O 2p": 0.768, "Pb 6s": 0.219}, "conduction": {"O 2s": 0.156, "O 2p": 0.237, "Zr 4d": 0.027, "Sn 5s": 0.247, "Pb 6s": 0.013, "Pb 6p": 0.317}}, "gap_eV": {"r²SCAN": 3.164, "HSE06": 3.862, "dielectric-dependent hybrid": 4.02, "that hybrid with spin–orbit coupling": 3.789}, "structure_before_relaxing_A": {"symbols": ["O", "O", "O", "O", "O", "O", "O", "O", "O", "O", "O", "O", "Zr", "Sn", "Sn", "Sn", "Pb", "Pb", "Pb", "Pb"], "cell": [[5.781, 0.0, 0.0], [0.0, 5.781, 0.0], [0.0, 0.0, 8.175]], "positions": [[1.300725, 1.589775, -0.204389], [4.191225, 1.300725, 0.204389], [1.589775, 4.480275, -0.204389], [4.480275, 4.191225, 0.204389], [0.28903, 0.0, 2.04375], [2.60147, 2.8905, 2.04375], [1.300725, 1.589775, 4.291889], [4.191225, 1.300725, 3.883111], [1.589775, 4.480275, 4.291889], [4.480275, 4.191225, 3.883111], [-0.28903, 0.0, 6.13125], [3.17953, 2.8905, 6.13125], [0.0, 0.0, 0.0], [2.8905, 2.8905, 0.0], [0.0, 0.0, 4.0875], [2.8905, 2.8905, 4.0875], [2.8905, 0.0, 2.04375], [0.0, 2.8905, 2.04375], [2.8905, 0.0, 6.13125], [0.0, 2.8905, 6.13125]]}, "structure_after_relaxing_A": {"symbols": ["O", "O", "O", "O", "O", "O", "O", "O", "O", "O", "O", "O", "Zr", "Sn", "Sn", "Sn", "Pb", "Pb", "Pb", "Pb"], "cell": [[5.781, 0.0, 0.0], [0.0, 5.781, 0.0], [-0.004229, 0.02004, 8.162433]], "positions": [[1.322289, 1.609716, 7.894607], [4.182567, 1.321079, 0.269578], [1.594204, 4.479961, 7.892855], [4.454482, 4.191324, 0.267826], [0.338523, 0.023954, 2.068426], [2.499179, 2.953957, 2.05636], [1.27629, 1.623395, 4.369636], [4.162494, 1.290818, 3.782152], [1.614277, 4.510223, 4.380281], [4.500481, 4.177646, 3.792797], [5.438248, -0.003913, 6.094008], [3.277592, 2.847083, 6.106073], [0.0, 0.0, -0.0], [2.8905, 2.8905, -0.0], [-0.002114, 0.01002, 4.081217], [2.888386, 2.90052, 4.081217], [2.934814, -0.08079, 2.049847], [-0.03885, 2.828972, 2.05592], [2.841958, 0.10083, 6.112586], [0.034621, 2.972068, 6.106514]]}}, {"material": "PbSnO₃", "is_an_ordered_model_of_an_alloy": false, "strains_along_the_cell_vectors_in_the_plane_percent": [0.38, 0.38], "principal_strains_in_the_plane_percent": [0.38, 0.38], "strain_along_the_growth_percent": -0.72, "mean_bonds_A": {"Sn–O": 2.067}, "mean_B_O_B_angles_degrees": {"in the plane": 161.2, "across the plane": 158.5}, "electronic_permittivity_r2scan": 5.57, "share_of_exact_exchange": 0.179, "orbitals_of_the_edges_r2scan": {"valence": {"O 2p": 0.801, "Pb 6s": 0.185, "Pb 6p": 0.007}, "conduction": {"O 2s": 0.125, "O 2p": 0.268, "Sn 5s": 0.56, "Pb 6s": 0.044}}, "gap_eV": {"r²SCAN": 2.218, "HSE06": 2.909, "dielectric-dependent hybrid": 3.051, "that hybrid with spin–orbit coupling": 3.037}, "structure_before_relaxing_A": {"symbols": ["O", "O", "O", "O", "O", "O", "O", "O", "O", "O", "O", "O", "Sn", "Sn", "Sn", "Sn", "Pb", "Pb", "Pb", "Pb"], "cell": [[5.781, 0.0, 0.0], [0.0, 5.781, 0.0], [0.0, 0.0, 8.12539]], "positions": [[1.300725, 1.589775, -0.203146], [4.191225, 1.300725, 0.203146], [1.589775, 4.480275, -0.203146], [4.480275, 4.191225, 0.203146], [0.289034, 0.0, 2.031348], [2.601466, 2.8905, 2.031348], [1.300725, 1.589775, 4.265841], [4.191225, 1.300725, 3.859549], [1.589775, 4.480275, 4.265841], [4.480275, 4.191225, 3.859549], [-0.289034, 0.0, 6.094043], [3.179534, 2.8905, 6.094043], [0.0, 0.0, 0.0], [2.8905, 2.8905, 0.0], [0.0, 0.0, 4.062695], [2.8905, 2.8905, 4.062695], [2.8905, 0.0, 2.031348], [0.0, 2.8905, 2.031348], [2.8905, 0.0, 6.094043], [0.0, 2.8905, 6.094043]]}, "structure_after_relaxing_A": {"symbols": ["O", "O", "O", "O", "O", "O", "O", "O", "O", "O", "O", "O", "Sn", "Sn", "Sn", "Sn", "Pb", "Pb", "Pb", "Pb"], "cell": [[5.781, 0.0, 0.0], [0.0, 5.781, 0.0], [0.0, 0.0, 8.085456]], "positions": [[1.371289, 1.517573, 7.763759], [4.261789, 1.372927, 0.321697], [1.519211, 4.408073, 7.763759], [4.409711, 4.263427, 0.321697], [0.383264, 0.025641, 2.021364], [2.507236, 2.916141, 2.021364], [1.371289, 1.517573, 4.364425], [4.261789, 1.372927, 3.721031], [1.519211, 4.408073, 4.364425], [4.409711, 4.263427, 3.721031], [5.397736, -0.025641, 6.064092], [3.273764, 2.864859, 6.064092], [-0.0, 0.0, -0.0], [2.8905, 2.8905, -0.0], [0.0, 0.0, 4.042728], [2.8905, 2.8905, 4.042728], [2.966874, -0.048598, 2.021364], [-0.076374, 2.841902, 2.021364], [2.814126, 0.048598, 6.064092], [0.076374, 2.939098, 6.064092]]}}], "superlattice": {"thicknesses_A": {"PbSnO₃": 22.2, "PbZr₀.₂₅Sn₀.₇₅O₃": 26.5}, "atoms_held": [1, 3, 6, 8, 11, 14, 17, 20, 23, 26, 29, 31, 34, 36, 39, 42, 45, 48, 51, 53, 56, 59, 63, 66, 70, 73, 76, 79, 82, 85, 89, 92, 95, 98, 102, 105, 108, 111, 115, 118], "structure_before_relaxing_A": {"symbols": ["O", "O", "O", "O", "O", "O", "O", "O", "O", "O", "O", "O", "O", "O", "O", "O", "O", "O", "O", "O", "O", "O", "O", "O", "O", "O", "O", "O", "O", "O", "O", "O", "O", "Sn", "Sn", "Sn", "Sn", "Sn", "Sn", "Sn", "Sn", "Sn", "Sn", "Sn", "Pb", "Pb", "Pb", "Pb", "Pb", "Pb", "Pb", "Pb", "Pb", "Pb", "Pb", "O", "O", "O", "O", "O", "O", "O", "O", "O", "O", "O", "O", "O", "O", "O", "O", "O", "O", "O", "O", "O", "O", "O", "O", "O", "O", "O", "O", "O", "O", "O", "O", "O", "O", "O", "O", "O", "O", "O", "Zr", "Zr", "Zr", "Sn", "Sn", "Sn", "Sn", "Sn", "Sn", "Sn", "Sn", "Sn", "Sn", "Pb", "Pb", "Pb", "Pb", "Pb", "Pb", "Pb", "Pb", "Pb", "Pb", "Pb", "Pb", "Pb"], "cell": [[5.781, 0.0, 0.0], [0.0, 5.781, 0.0], [-0.013744, 0.06513, 48.762911]], "positions": [[1.357545, 1.582703, 48.441214], [1.371289, 1.517573, 7.763759], [1.371289, 1.517573, 15.849215], [4.261789, 1.372927, 8.407153], [4.261789, 1.372927, 16.492609], [1.505467, 4.473203, 48.441214], [1.519211, 4.408073, 7.763759], [1.519211, 4.408073, 15.849215], [4.409711, 4.263427, 8.407153], [4.409711, 4.263427, 16.492609], [0.383264, 0.025641, 2.021364], [0.383264, 0.025641, 10.10682], [0.383264, 0.025641, 18.192276], [2.507236, 2.916141, 2.021364], [2.507236, 2.916141, 10.10682], [2.507236, 2.916141, 18.192276], [1.371289, 1.517573, 4.364425], [1.371289, 1.517573, 12.449881], [1.371289, 1.517573, 20.535337], [4.261789, 1.372927, 3.721031], [4.261789, 1.372927, 11.806487], [4.261789, 1.372927, 19.891943], [1.519211, 4.408073, 4.364425], [1.519211, 4.408073, 12.449881], [1.519211, 4.408073, 20.535337], [4.409711, 4.263427, 3.721031], [4.409711, 4.263427, 11.806487], [4.409711, 4.263427, 19.891943], [5.397736, 5.755359, 6.064092], [5.397736, 5.755359, 14.149548], [3.273764, 2.864859, 6.064092], [3.273764, 2.864859, 14.149548], [3.273764, 2.864859, 22.235004], [-0.0, -0.0, 0.0], [-0.0, 5.781, 8.085456], [-0.0, 5.781, 16.170912], [2.8905, 2.8905, 8.085456], [2.8905, 2.8905, 16.170912], [-0.0, 5.781, 4.042728], [-0.0, 5.781, 12.128184], [-0.0, 5.781, 20.21364], [2.8905, 2.8905, 4.042728], [2.8905, 2.8905, 12.128184], [2.8905, 2.8905, 20.21364], [2.966874, 5.732402, 2.021364], [2.966874, 5.732402, 10.10682], [2.966874, 5.732402, 18.192276], [5.704626, 2.841902, 2.021364], [5.704626, 2.841902, 10.10682], [5.704626, 2.841902, 18.192276], [2.814126, 0.048598, 6.064092], [2.814126, 0.048598, 14.149548], [0.076374, 2.939098, 6.064092], [0.076374, 2.939098, 14.149548], [0.076374, 2.939098, 22.235004], [1.325461, 1.594686, 24.007786], [1.321232, 1.614726, 32.170219], [1.317003, 1.634766, 40.332652], [4.18151, 1.326089, 24.54519], [4.177281, 1.346129, 32.707623], [4.173052, 1.366169, 40.870056], [4.182567, 1.321079, 0.269578], [1.597376, 4.464931, 24.006034], [1.593147, 4.484971, 32.168467], [1.588918, 4.505011, 40.3309], [4.453425, 4.196334, 24.543438], [4.449196, 4.216374, 32.705871], [4.444967, 4.236414, 40.868304], [4.454482, 4.191324, 0.267826], [0.337466, 5.809964, 26.344038], [0.333237, 0.049004, 34.506471], [0.329008, 0.069044, 42.668904], [2.498122, 2.958967, 26.331972], [2.493893, 2.979007, 34.494405], [2.489664, 2.999047, 42.656838], [1.275233, 1.628405, 28.645248], [1.271004, 1.648445, 36.807681], [1.266775, 1.668485, 44.970114], [4.161437, 1.295828, 28.057764], [4.157208, 1.315868, 36.220197], [4.152979, 1.335908, 44.38263], [1.61322, 4.515233, 28.655893], [1.608991, 4.535273, 36.818326], [1.604762, 4.555313, 44.980759], [4.499424, 4.182656, 28.068409], [4.495195, 4.202696, 36.230842], [4.490966, 4.222736, 44.393275], [5.44142, 5.762057, 22.207187], [5.437191, 5.782097, 30.36962], [5.432962, 5.802137, 38.532053], [5.428733, 5.822177, 46.694486], [3.276535, 2.852093, 30.381685], [3.272306, 2.872133, 38.544118], [3.268077, 2.892173, 46.706551], [-0.001057, 5.78601, 24.275612], [-0.005286, 5.80605, 32.438045], [-0.009515, 5.82609, 40.600478], [2.889443, 2.89551, 24.275612], [2.885214, 2.91555, 32.438045], [2.880985, 2.93559, 40.600478], [2.8905, 2.8905, -0.0], [-0.003171, 5.79603, 28.356829], [-0.0074, 5.81607, 36.519262], [-0.011629, 5.83611, 44.681695], [2.887329, 2.90553, 28.356829], [2.8831, 2.92557, 36.519262], [2.878871, 2.94561, 44.681695], [2.933757, 5.70522, 26.325459], [2.929528, 5.72526, 34.487892], [2.925299, 5.7453, 42.650325], [5.741093, 2.833982, 26.331532], [5.736864, 2.854022, 34.493965], [5.732635, 2.874062, 42.656398], [2.84513, 0.0858, 22.225765], [2.840901, 0.10584, 30.388198], [2.836672, 0.12588, 38.550631], [2.832443, 0.14592, 46.713064], [0.033564, 2.977078, 30.382126], [0.029335, 2.997118, 38.544559], [0.025106, 3.017158, 46.706992]]}, "structure_after_relaxing_A": {"symbols": ["O", "O", "O", "O", "O", "O", "O", "O", "O", "O", "O", "O", "O", "O", "O", "O", "O", "O", "O", "O", "O", "O", "O", "O", "O", "O", "O", "O", "O", "O", "O", "O", "O", "Sn", "Sn", "Sn", "Sn", "Sn", "Sn", "Sn", "Sn", "Sn", "Sn", "Sn", "Pb", "Pb", "Pb", "Pb", "Pb", "Pb", "Pb", "Pb", "Pb", "Pb", "Pb", "O", "O", "O", "O", "O", "O", "O", "O", "O", "O", "O", "O", "O", "O", "O", "O", "O", "O", "O", "O", "O", "O", "O", "O", "O", "O", "O", "O", "O", "O", "O", "O", "O", "O", "O", "O", "O", "O", "O", "Zr", "Zr", "Zr", "Sn", "Sn", "Sn", "Sn", "Sn", "Sn", "Sn", "Sn", "Sn", "Sn", "Pb", "Pb", "Pb", "Pb", "Pb", "Pb", "Pb", "Pb", "Pb", "Pb", "Pb", "Pb", "Pb"], "cell": [[5.781, 0.0, 0.0], [0.0, 5.781, 0.0], [-0.013744, 0.06513, 48.762911]], "positions": [[1.316607, 1.618654, 48.436807], [1.371289, 1.517573, 7.763759], [1.355706, 1.529758, 15.854199], [4.261789, 1.372927, 8.407153], [4.240261, 1.348507, 16.485818], [1.544725, 4.508787, 48.437834], [1.519211, 4.408073, 7.763759], [1.534927, 4.420587, 15.852245], [4.409711, 4.263427, 8.407153], [4.431791, 4.23903, 16.486206], [0.37774, 0.011661, 2.009644], [0.383264, 0.025641, 10.10682], [0.383008, 0.022285, 18.187584], [2.513111, 2.900125, 2.008379], [2.507236, 2.916141, 10.10682], [2.509858, 2.923169, 18.191414], [1.354459, 1.530063, 4.349437], [1.371289, 1.517573, 12.449881], [1.328777, 1.562659, 20.524807], [4.238079, 1.344879, 3.719794], [4.261789, 1.372927, 11.806487], [4.217213, 1.328762, 19.899925], [1.535922, 4.420543, 4.348995], [1.519211, 4.408073, 12.449881], [1.573642, 4.458625, 20.524685], [4.433019, 4.235552, 3.720111], [4.409711, 4.263427, 11.806487], [4.46237, 4.210827, 19.907388], [5.400389, 5.753122, 6.060363], [5.397736, 5.755359, 14.149548], [3.271175, 2.862485, 6.060197], [3.273764, 2.864859, 14.149548], [3.281536, 2.849019, 22.2333], [0.002211, -0.000176, -0.015773], [0.0, 5.781, 8.085456], [-0.002555, 5.777685, 16.167242], [2.8905, 2.8905, 8.085456], [2.892576, 2.886727, 16.169932], [-0.00198, 5.777869, 4.035585], [0.0, 5.781, 12.128184], [0.001547, 5.780621, 20.203264], [2.892183, 2.886856, 4.035011], [2.8905, 2.8905, 12.128184], [2.891502, 2.890968, 20.215092], [2.957177, 5.7352, 2.007704], [2.966874, 5.732402, 10.10682], [2.95575, 5.71829, 18.19086], [5.71352, 2.845113, 2.007876], [5.704626, 2.841902, 10.10682], [5.713872, 2.832248, 18.188515], [2.815239, 0.049857, 6.059149], [2.814126, 0.048598, 14.149548], [0.074786, 2.940872, 6.059589], [0.076374, 2.939098, 14.149548], [0.049295, 2.948799, 22.231191], [1.329819, 1.588634, 24.010166], [1.321232, 1.614726, 32.170219], [1.314223, 1.63875, 40.33592], [4.182011, 1.328418, 24.555497], [4.177281, 1.346129, 32.707623], [4.17104, 1.366134, 40.873279], [4.221257, 1.329958, 0.288723], [1.588783, 4.458474, 24.00836], [1.593147, 4.484971, 32.168467], [1.591366, 4.50937, 40.33569], [4.449272, 4.197828, 24.557104], [4.449196, 4.216374, 32.705871], [4.446106, 4.235807, 40.872353], [4.449806, 4.220573, 0.285955], [0.337399, 5.806664, 26.349379], [0.333237, 0.049004, 34.506471], [0.323787, 0.065101, 42.676065], [2.495346, 2.96066, 26.337275], [2.493893, 2.979007, 34.494405], [2.49016, 2.994865, 42.660844], [1.273478, 1.628679, 28.648784], [1.271004, 1.648445, 36.807681], [1.284858, 1.646198, 44.981679], [4.158606, 1.294398, 28.06179], [4.157208, 1.315868, 36.220197], [4.17213, 1.358211, 44.386481], [1.613181, 4.515893, 28.659158], [1.608991, 4.535273, 36.818326], [1.569889, 4.528347, 44.991419], [4.497893, 4.182052, 28.072032], [4.495195, 4.202696, 36.230842], [4.459123, 4.253907, 44.386756], [5.44035, 5.763985, 22.217896], [5.4373, 5.782989, 30.371149], [5.432962, 5.802137, 38.532053], [5.387861, 5.802171, 46.719248], [3.275174, 2.853957, 30.383698], [3.272306, 2.872133, 38.544118], [3.253417, 2.905417, 46.716047], [-0.008745, 5.786603, 24.279877], [-0.005286, 5.80605, 32.438045], [-0.008237, 5.829528, 40.606403], [2.889414, 2.895001, 24.283734], [2.885214, 2.91555, 32.438045], [2.879709, 2.937204, 40.603016], [2.88756, 2.889422, -0.018815], [-0.004238, 5.79612, 28.359574], [-0.0074, 5.81607, 36.519262], [-0.015017, 5.840706, 44.69585], [2.885849, 2.904542, 28.360627], [2.8831, 2.92557, 36.519262], [2.875195, 2.946577, 44.685568], [2.930766, 5.703612, 26.333314], [2.929528, 5.72526, 34.487892], [2.931284, 5.752745, 42.65659], [5.738787, 2.838422, 26.337697], [5.736864, 2.854022, 34.493965], [5.726094, 2.889846, 42.664904], [2.8267, 0.073047, 22.238418], [2.839974, 0.103652, 30.389739], [2.836672, 0.12588, 38.550631], [2.819877, 0.138379, 46.716676], [0.033295, 2.975017, 30.385012], [0.029335, 2.997118, 38.544559], [0.044115, 3.029996, 46.719581]]}}, "run_times": ["r²SCAN relaxation of a strained layer in the DFT code, 4 runs (20 atoms): 37 to 69 s each on 16 vCPUs (AMD EPYC, Intel Xeon).", "r²SCAN bands and permittivity of a strained layer in the DFT code, 2 runs (20 atoms): 139 to 533 s each on 16 vCPUs (Intel Xeon).", "r²SCAN, HSE06, dielectric-dependent hybrid and spin–orbit levels of a strained layer in the DFT code, 2 runs (20 atoms): 187 to 233 s each on 16 vCPUs (AMD EPYC, Intel Xeon).", "r²SCAN relaxation of the superlattice (120 atoms): 300 s on 16 vCPUs (Intel Xeon)."]}